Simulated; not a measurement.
{"property": "migration barrier of a dopant or an impurity", "host": "Si3N4", "host_structure": "β-phase", "guest": "Br", "defect": "interstitial Br", "charge": 1, "unpaired_electrons": 0, "choice_of_charge": "A rough first look in r²SCAN tried the charges +1 and −1. This one was taken as the lowest of those over part of the gap. It needn't be the stable one at a given Fermi level.", "definition": "The highest point of the lowest path that was found on which the guest can travel without end in at least one direction, counted from the defect's lowest form (a form is a relaxed local minimum), at a fixed charge and spin. As for diffusion in equilibrium, the path needn't pass through that form, though a guest that starts there has to get out of it first. The guest may take a host atom's site while that atom stays beside it (within 3.3 Å for the lowest form, unless the path has a lower one, and about 4.3 Å on the way, or 0.3 Å more in the larger cell). It leaves out the energy to form the defect, and any trapping at others.", "method": "Plane-wave PAW DFT in our DFT code, on the host's r²SCAN lattice, with the supercell fixed and all atoms free. Forms were relaxed from many starts and joined by climbing-image elastic bands, in r²SCAN at 420 eV, in 126 sites with one mean-value k-point. The search then went on from its low forms and hops in 280 sites with the Γ point. In all it took 94 relaxations and 65 bands in r²SCAN. r²SCAN's barrier is from single points on the deciding structures, at 520 eV with one mean-value k-point. HSE06's adds to each of those the change from r²SCAN to HSE06 in the 126-site cell, where both relaxed the forms and the bands. HSE06 had no search of its own. The barrier has no spin polarisation. Single points at 420 eV, with the searches' k-points, then tested the lowest form and the highest saddle against r²SCAN's triplet and, if that lay under 2.5 eV above, against a start with opposite spins. Warnings about magnetism can come from those. A charged cell has a uniform background, and no correction, which would nearly cancel in a barrier. There is no zero-point, thermal, spin–orbit or added dispersion term.", "known_errors": "Against measured barriers of interstitials, r²SCAN missed 13 in covalent semiconductors, mostly silicon, by 0.11 eV on average (at worst 0.75 too low); 5 of H, Li and He in TiO₂, SnO₂ and In₂O₃ by 0.42 eV on average (at worst 1.15 too low); and 10 loosely measured ones, most in nitrides, by 0.43 eV on average (at worst 1.15 too low). HSE06 did about as well. None was of a halogen or in HfO₂, ZrO₂ or Al₂O₃, and a measured barrier can include trapping or be along a harder direction. The search can miss a lower form or path. A second one, with other random starts and twice the effort, moved 3 of 97 barriers by over 0.1 eV. VASP, on the same structures, came within 0.02 eV of 18 r²SCAN barriers of closed-shell defects in hosts with a gap, on average, and 0.11 at worst.", "migration_barrier_eV": {"r2SCAN": 0.29, "HSE06": 0.4}, "r2SCAN_barrier_is_for_travel": "along [0 0 1]", "directions": {"about": "These are r²SCAN's as relaxed, and those by extent count from form A. Directions and planes are in the conventional cell, and stand for their equivalents, which together may span more dimensions than one path does. All but the lowest had a lighter search, and so are upper bounds.", "r2SCAN_barriers_by_extent_of_travel_eV": {"along [0 0 1]": 0.29}}, "path": {"about": "Structures and energies here are r²SCAN's as relaxed, before the final single points, and energies count from form A. A letter stands for all of a form's copies by symmetry, and a hop may be taken either way. Up to five of the lowest forms are listed, with those on the path. Other atoms than those named may lie well off their sites.", "forms": {"A": {"r2SCAN_energy_eV": 0.0, "is": "Br between the sites. Nearest to the guest are 1 N at 1.96 Å."}, "B": {"r2SCAN_energy_eV": 0.38, "is": "Br between the sites. Nearest to the guest are 1 N at 1.91 Å."}, "C": {"r2SCAN_energy_eV": 5.02, "is": "Br 0.9 Å from a site of N. Nearest to the guest are 1 N at 1.78 Å."}, "D": {"r2SCAN_energy_eV": 5.89, "is": "Br between the sites. Nearest to the guest are 1 N at 1.80 Å and 1 Si at 2.13 Å."}, "E": {"r2SCAN_energy_eV": 6.89, "is": "Br between the sites. Nearest to the guest are 2 N at 1.94 to 1.95 Å."}}, "hops": [{"hop": 1, "between": ["A", "A"], "largest_moves": "Br by 1.6 Å", "r2SCAN_energies_along_it_eV": [0.0, 0.12, 0.29, 0.12, 0.0], "is_the_highest": true}], "a_sequence_of_hops_that_repeats": [1], "at_the_highest_saddle": "Nearest to the guest are 2 N at 2.30 Å, 4 N at 2.72 to 2.73 Å and 4 Si at 2.82 to 2.86 Å."}, "r2SCAN_as_relaxed_by_sites_in_the_supercell_eV": {"126": 0.31, "280": 0.29, "126, for the larger cell's form and saddle": 0.31}, "structures": {"about": "The cells are the host's r²SCAN ones. The atoms are those within 4.5 Å of the guest, in Å from it, as r²SCAN relaxed them. The saddle needn't lie beside the lowest form.", "space_group": "P6_3/m (176)", "conventional_cell_ang": [[7.605, 0.0, 0.0], [-3.803, 6.587, 0.0], [0.0, 0.0, 2.906]], "supercell_ang": [[0.0, 0.0, 14.528], [15.211, 0.0, 0.0], [-7.606, 13.173, 0.0]], "lowest_form": ["Br 0.00 0.00 0.00", "N -0.84 1.77 0.00", "Si -2.49 0.82 0.00", "N 2.66 -0.45 0.00", "N -1.32 -2.35 0.00", "Si 2.40 1.30 0.00", "N 1.57 1.81 -1.47", "N 1.57 1.81 1.47", "N -2.42 -0.10 -1.46", "N -2.42 -0.10 1.46", "Si -0.03 2.44 1.53", "Si -0.03 2.44 -1.53", "Si 0.32 -2.99 0.00", "N 1.13 -2.41 1.43", "N 1.13 -2.41 -1.43", "Si -2.15 -1.84 1.46", "Si -2.15 -1.84 -1.46", "Si 2.58 -1.41 1.45", "Si 2.58 -1.41 -1.45", "N -0.89 1.87 2.90", "N -0.89 1.87 -2.90", "Si -2.33 0.87 2.91", "Si -2.33 0.87 -2.91", "N 2.51 -0.46 2.90", "N 2.51 -0.46 -2.90", "N -1.27 -2.22 2.90", "N -1.27 -2.22 -2.90", "Si 2.36 1.27 2.92", "Si 2.36 1.27 -2.92", "Si 0.32 -2.92 2.90", "Si 0.32 -2.92 -2.90", "N -3.73 1.96 0.00", "N 0.11 4.13 1.44", "N 0.11 4.13 -1.44", "N 3.98 1.96 0.00"], "highest_saddle": ["Br 0.00 0.00 0.00", "N 2.20 -0.18 -0.65", "N -2.20 0.18 0.65", "N -1.11 2.37 -0.74", "N 1.11 -2.37 0.74", "N -1.45 -2.19 -0.75", "N 1.45 2.19 0.75", "Si 2.42 -1.22 0.80", "Si -2.42 1.22 -0.80", "Si -2.22 -1.65 0.71", "Si 2.22 1.65 -0.71", "Si 0.21 -2.79 -0.71", "Si -0.21 2.79 0.71", "N -2.35 0.19 -2.19", "N 2.35 -0.19 2.19", "N 0.98 -2.21 -2.16", "N -0.98 2.21 2.16", "N 1.36 2.02 -2.16", "N -1.36 -2.02 2.16", "Si 2.35 -1.17 -2.18", "Si -2.35 1.17 2.18", "Si -2.22 -1.56 -2.19", "Si 2.22 1.56 2.19", "Si -0.23 2.75 -2.19", "Si 0.23 -2.75 2.19", "N 2.34 -0.20 -3.60", "N -2.34 0.20 3.61", "N -1.02 2.20 -3.64", "N 1.02 -2.20 3.64", "N -1.39 -1.99 -3.64", "N 1.39 1.99 3.64", "N 3.81 -2.20 0.73", "N -3.81 2.20 -0.73", "N -3.82 -2.21 0.73", "N 3.82 2.21 -0.73"]}, "warnings_in_any_run_including_those_set_aside": {"cutoff_below_recommended": "The cutoff of 420 eV is below the recommended 500 eV.", "neb_end_point": "The last end point is at least 0.514 eV higher than another geometry on the same side of the energy maximum, so the barrier from this end point is underestimated.", "lost_moment": "An atom or the cell lost its initial magnetic moment."}, "run_times": ["a first look at one charge, with several r²SCAN relaxations side by side, in our DFT code (127 atoms): 184 s on 16 vCPUs (AMD EPYC).", "a stretch of the search, which is many r²SCAN relaxations and elastic bands, in our DFT code, 3 runs (127 to 281 atoms): 684 to 5,348 s each on 16 vCPUs (AMD EPYC).", "r²SCAN single point, in our DFT code, 2 runs (127 atoms): 21 to 24 s each on 16 vCPUs (AMD EPYC).", "r²SCAN single point, at the higher cutoff and on the finer mesh, in our DFT code, 2 runs (281 atoms): 56 to 71 s each on 16 vCPUs (AMD EPYC).", "relaxations in r²SCAN and then in HSE06, in our DFT code (127 atoms): 103 s on 16 vCPUs (AMD EPYC).", "elastic bands in r²SCAN and then in HSE06, with their ends' relaxations, in our DFT code (127 atoms): 480 s on 16 vCPUs (AMD EPYC).", "HSE06 single point, in our DFT code (127 atoms): 71 s on 16 vCPUs (AMD EPYC).", "r²SCAN single points that test a closed shell against spin-polarised states, in our DFT code (281 atoms): 200 s on 16 vCPUs (AMD EPYC).", "r²SCAN and HSE06 single points that test a closed shell against spin-polarised states, in our DFT code, 2 runs (127 atoms): 382 to 400 s each on 16 vCPUs (AMD EPYC)."]}